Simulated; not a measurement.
{"formula": "Sr2RhAu3Ge4", "space_group": "P-4m2", "property": "electric field gradients and quadrupole couplings", "method": {"name": "r²SCAN", "program": "dft", "known_error": "These runs use's own PAW data, which differ from the ground state's."}, "notes": ["The gradients are for atoms at rest. Vzz is the tensor's principal value of largest size. A coupling is the size of eQVzz/h, for the isotope's tabulated quadrupole moment Q (Stone, IAEA, INDC(NDS)-0833, 2021). A site's number counts its element's sites in the structure's order.", "Spin–orbit coupling is left out, which can move the gradients at and beside Au. In our tests it moved some heavy elements' by next to nothing, and Bi's in Bi₂Se₃ by over half."], "caution": "Some of these results are doubtful; see the notes after them.", "structure": {"cell": {"a": 4.443, "c": 10.557}, "sites": [["Sr", "2g", 0, 0.5, 0.2482], ["Rh", "1a", 0, 0, 0], ["Au", "1b", 0.5, 0.5, 0], ["Au", "2g", 0, 0.5, 0.6371], ["Ge", "1c", 0.5, 0.5, 0.5], ["Ge", "1d", 0, 0, 0.5], ["Ge", "2g", 0, 0.5, 0.8815]], "relaxed_in": "r²SCAN", "starting_structure": "a calculated one from the Alexandria database"}, "values": {"sites": {"Sr": {"Vzz_1e21_V_per_m2": 1.12, "asymmetry": 0.57, "isotope": "87Sr", "quadrupole_coupling_size_MHz": 8.26, "highest_NQR_line_MHz": 1.34}, "Rh": {"Vzz_1e21_V_per_m2": 1.43, "asymmetry": 0.0}, "Au1": {"Vzz_1e21_V_per_m2": 9.73, "asymmetry": 0.0, "Vzz_axis": "along c", "isotope": "197Au", "quadrupole_coupling_size_MHz": 129, "highest_NQR_line_MHz": 64.4}, "Au2": {"Vzz_1e21_V_per_m2": -3.14, "asymmetry": 0.45, "Vzz_axis": "along c (towards a neighbouring Ge)", "isotope": "197Au", "quadrupole_coupling_size_MHz": 41.6, "highest_NQR_line_MHz": 21.5}, "Ge1": {"Vzz_1e21_V_per_m2": -9.25, "asymmetry": 0.0, "isotope": "73Ge", "quadrupole_coupling_size_MHz": 43.8, "highest_NQR_line_MHz": 7.31}, "Ge2": {"Vzz_1e21_V_per_m2": -9.27, "asymmetry": 0.0, "isotope": "73Ge", "quadrupole_coupling_size_MHz": 43.9, "highest_NQR_line_MHz": 7.32}, "Ge3": {"Vzz_1e21_V_per_m2": -3.47, "asymmetry": 0.31, "isotope": "73Ge", "quadrupole_coupling_size_MHz": 16.4, "highest_NQR_line_MHz": 2.72}}}, "ground_state": {"method": "r²SCAN", "program": "dft", "energy_above_hull_meV_per_atom": 57, "magnetic_order": "none"}, "notes_on_the_results": {"notes": ["By Löwdin's projections in the DFT code, Au1's d orbitals hold 9.55 electrons, and dxy + dx²−y² − (dxz + dyz)/2 − dz² is −0.02, with z along the axis of Vzz; Au2's d orbitals hold 9.55 electrons, and dxy + dx²−y² − (dxz + dyz)/2 − dz² is 0.00, with z along the axis of Vzz. These counts move charge from anions to cations, so they compare only between sites with like neighbours, and to about 0.03 electron. A positive imbalance makes Vzz more positive, but uneven p orbitals, which aren't counted, often outweigh it.", "The gradient at Au1 and Au2 is less sure than the known error says. Those of linear gold(I) were 11 to 38% too small, and those of square-planar gold(III) up to 1.9 mm/s off, most of all where the measured one is near zero.", "At Sr, Rh, Ge1, Ge2 and Ge3, a coarser mesh of k-points may change the gradient by up to a quarter, or by 0.04 × 10²¹ V/m² where it is small."]}, "run_times": {"this_property": ["r²SCAN single point with electric field gradients (10 atoms, 1,960 k-points): 84 s on 4 vCPUs (Intel Xeon).", "r²SCAN single point with electric field gradients on a coarser k-mesh as a check (10 atoms, 864 k-points): 71 s on 4 vCPUs (Intel Xeon).", "r²SCAN single point (10 atoms, 432 k-points): 52 s on 4 vCPUs (AMD EPYC).", "Together these used 14 vCPU-minutes."]}}